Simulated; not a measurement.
{"formula": "SrAl2O4", "space_group": "Ama2", "property": "infrared spectrum", "method": {"name": "r²SCAN, from the harmonic vibrations at Γ and the Born charges", "program": "dft", "known_error": "In our tests of r²SCAN on 200 measured infrared and Raman lines of 41 crystals, half of the frequencies were within 1.6% and nine in ten within 7%, soft ones worst, but no intensity was compared with a measurement."}, "notes": ["By symmetry, the optical modes are 9A2, seen in Raman spectra alone; and 10A1 + 9B1 + 11B2, seen in both Raman and infrared spectra.", "Only a few kinds of bond are examined in naming a mode's motion, so it may also stretch others.", "The lines are at their harmonic, transverse frequencies, and a negative one is imaginary. Stability away from Γ wasn't calculated. Intensities are areas, averaged over directions and for a mole of the formula as it's written. A relative one has the largest as 100, and is null where symmetry forbids the line. Brackets give the direction of the field that is absorbed. Only the main shares of the kinetic energy are given.", "The remaining notes are on the crystal's structure and ground state.", "The gap in r²SCAN is typically 20 to 30% too narrow, by our tests."], "caution": "Some of these results are doubtful; see the notes after them.", "values": {"infrared_active_lines": 30, "strongest_line_cm-1": 810, "its_intensity_km_per_mol": 648, "total_intensity_km_per_mol": 4141, "highest_polar_longitudinal_frequency_cm-1": 949, "lines": [{"frequency_cm-1": -22, "symmetry": "B1 (∥ a)", "relative_intensity": 6, "raman_active": true, "kinetic_energy": "O 68%, Al 21%"}, {"frequency_cm-1": 38, "symmetry": "B2 (∥ b)", "relative_intensity": 0, "raman_active": true, "kinetic_energy": "O 95%"}, {"frequency_cm-1": 113, "symmetry": "B2 (∥ b)", "relative_intensity": 0, "raman_active": true, "kinetic_energy": "Sr 95%"}, {"frequency_cm-1": 124, "symmetry": "A1 (∥ c)", "relative_intensity": 0, "raman_active": true, "kinetic_energy": "Sr 96%"}, {"frequency_cm-1": 139, "symmetry": "B1 (∥ a)", "relative_intensity": 21, "raman_active": true, "kinetic_energy": "Sr 45%, O 38%, Al 17%"}, {"frequency_cm-1": 139, "symmetry": "A2", "relative_intensity": null, "raman_active": true, "kinetic_energy": "Sr 41%, O 39%, Al 20%"}, {"frequency_cm-1": 144, "symmetry": "A1 (∥ c)", "relative_intensity": 15, "raman_active": true, "kinetic_energy": "Sr 49%, O 37%"}, {"frequency_cm-1": 154, "symmetry": "A2", "relative_intensity": null, "raman_active": true, "kinetic_energy": "Sr 49%, O 26%, Al 25%"}, {"frequency_cm-1": 157, "symmetry": "B2 (∥ b)", "relative_intensity": 24, "raman_active": true, "kinetic_energy": "Sr 49%, O 36%, Al 15%"}, {"frequency_cm-1": 196, "symmetry": "A1 (∥ c)", "relative_intensity": 4, "raman_active": true, "kinetic_energy": "O 80%"}, {"frequency_cm-1": 239, "symmetry": "B2 (∥ b)", "relative_intensity": 2, "raman_active": true, "kinetic_energy": "O 68%, Al 24%"}, {"frequency_cm-1": 264, "symmetry": "A2", "relative_intensity": null, "raman_active": true, "kinetic_energy": "O 86%"}, {"frequency_cm-1": 287, "symmetry": "A1 (∥ c)", "relative_intensity": 2, "raman_active": true, "kinetic_energy": "O 92%"}, {"frequency_cm-1": 295, "symmetry": "B1 (∥ a)", "relative_intensity": 0, "raman_active": true, "kinetic_energy": "O 68%, Al 31%"}, {"frequency_cm-1": 300, "symmetry": "A2", "relative_intensity": null, "raman_active": true, "kinetic_energy": "Al 62%, O 36%"}, {"frequency_cm-1": 343, "symmetry": "B2 (∥ b)", "relative_intensity": 0, "raman_active": true, "kinetic_energy": "O 75%, Al 24%"}, {"frequency_cm-1": 360, "symmetry": "A1 (∥ c)", "relative_intensity": 0, "raman_active": true, "kinetic_energy": "O 93%"}, {"frequency_cm-1": 387, "symmetry": "B2 (∥ b)", "relative_intensity": 11, "raman_active": true, "kinetic_energy": "O 91%"}, {"frequency_cm-1": 392, "symmetry": "B1 (∥ a)", "relative_intensity": 39, "raman_active": true, "kinetic_energy": "O 64%, Al 36%"}, {"frequency_cm-1": 399, "symmetry": "A2", "relative_intensity": null, "raman_active": true, "kinetic_energy": "O 57%, Al 43%"}, {"frequency_cm-1": 430, "symmetry": "A1 (∥ c)", "relative_intensity": 23, "raman_active": true, "kinetic_energy": "O 56%, Al 44%"}, {"frequency_cm-1": 438, "symmetry": "B1 (∥ a)", "relative_intensity": 10, "raman_active": true, "kinetic_energy": "Al 54%, O 45%"}, {"frequency_cm-1": 451, "symmetry": "B2 (∥ b)", "relative_intensity": 32, "raman_active": true, "kinetic_energy": "O 60%, Al 40%"}, {"frequency_cm-1": 466, "symmetry": "A1 (∥ c)", "relative_intensity": 0, "raman_active": true, "kinetic_energy": "O 84%, Al 16%"}, {"frequency_cm-1": 494, "symmetry": "A2", "relative_intensity": null, "raman_active": true, "kinetic_energy": "O 77%, Al 23%"}, {"frequency_cm-1": 591, "symmetry": "B2 (∥ b)", "relative_intensity": 5, "raman_active": true, "kinetic_energy": "Al 57%, O 43%"}, {"frequency_cm-1": 592, "symmetry": "A1 (∥ c)", "relative_intensity": 7, "raman_active": true, "kinetic_energy": "Al 77%, O 23%", "motion": "stretches Al–O"}, {"frequency_cm-1": 637, "symmetry": "A2", "relative_intensity": null, "raman_active": true, "kinetic_energy": "Al 70%, O 30%", "motion": "stretches Al–O"}, {"frequency_cm-1": 642, "symmetry": "A1 (∥ c)", "relative_intensity": 64, "raman_active": true, "kinetic_energy": "Al 69%, O 31%", "motion": "stretches Al–O"}, {"frequency_cm-1": 667, "symmetry": "B1 (∥ a)", "relative_intensity": 19, "raman_active": true, "kinetic_energy": "Al 61%, O 39%", "motion": "stretches Al–O"}, {"frequency_cm-1": 687, "symmetry": "B2 (∥ b)", "relative_intensity": 34, "raman_active": true, "kinetic_energy": "Al 55%, O 45%", "motion": "stretches Al–O"}, {"frequency_cm-1": 775, "symmetry": "B1 (∥ a)", "relative_intensity": 42, "raman_active": true, "kinetic_energy": "O 86%", "motion": "stretches Al–O"}, {"frequency_cm-1": 808, "symmetry": "A2", "relative_intensity": null, "raman_active": true, "kinetic_energy": "O 70%, Al 30%", "motion": "stretches Al–O"}, {"frequency_cm-1": 810, "symmetry": "A1 (∥ c)", "relative_intensity": 100, "raman_active": true, "kinetic_energy": "O 71%, Al 29%", "motion": "stretches Al–O"}, {"frequency_cm-1": 814, "symmetry": "B2 (∥ b)", "relative_intensity": 57, "raman_active": true, "kinetic_energy": "O 73%, Al 27%", "motion": "stretches Al–O"}, {"frequency_cm-1": 851, "symmetry": "B1 (∥ a)", "relative_intensity": 29, "raman_active": true, "kinetic_energy": "O 74%, Al 26%", "motion": "stretches Al–O"}, {"frequency_cm-1": 872, "symmetry": "B2 (∥ b)", "relative_intensity": 50, "raman_active": true, "kinetic_energy": "O 79%, Al 21%", "motion": "stretches Al–O"}, {"frequency_cm-1": 884, "symmetry": "B1 (∥ a)", "relative_intensity": 45, "raman_active": true, "kinetic_energy": "O 88%", "motion": "stretches Al–O"}, {"frequency_cm-1": 932, "symmetry": "A2", "relative_intensity": null, "raman_active": true, "kinetic_energy": "O 79%, Al 21%", "motion": "stretches Al–O"}]}, "structure": {"cell": {"a": 8.49, "b": 8.859, "c": 5.127}, "sites": [["Sr", "4b", 0.25, 0.0043, 0], ["Al", "8c", 0.054, 0.1744, 0.4664], ["O", "4a", 0, 0, 0.3334], ["O", "4b", 0.25, 0.2033, 0.3744], ["O", "8c", 0.0449, 0.1774, 0.8085]], "relaxed_in": "r²SCAN", "starting_structure": "a calculated one from the Open Quantum Materials Database"}, "ground_state": {"method": "r²SCAN", "program": "dft", "energy_above_hull_meV_per_atom": 15, "magnetic_order": "none"}, "notes_on_the_results": {"notes": ["The Born charges, as means over directions and each element's atoms, are 2.46 for Sr, 2.47 for Al and −1.85 for O. A line's dipole needn't follow from the mean Born charges, since their principal values run from −2.42 to −1.39 for O.", "The lowest vibration at Γ, at 22i cm⁻¹, is too near zero to tell whether the crystal would distort.", "The remaining notes are on the crystal's structure and ground state.", "The crystal lies 15 meV per atom above another structure of this formula, a measured one (COD 2002284) in space group P2_1."]}, "run_times": {"this_property": ["r²SCAN DFPT Γ-point phonons, permittivity and Born charges with their ground state (14 atoms, 48 k-points, further k-points of its own for the field's response): 27 s on 16 vCPUs (AMD EPYC)."]}}